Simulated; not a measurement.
{"formula": "ScHfSe3", "space_group": "C2/m", "property": "plasma frequency and Fermi velocity", "method": {"name": "r²SCAN", "program": "The DFT code and BoltzTraP2 26.3.1", "known_error": "In our tests on 28 metals, its plasma frequencies missed the measured ones by 13% in the median and were mostly too high, most of all in the magnets Fe and FeSn, at 1.7 and 2.6 times the measured."}, "notes": ["BoltzTraP2 interpolated the bands from 282 irreducible k-points. The sums over the Fermi surface are at 300 K, without spin–orbit coupling. The plasma frequency is Drude's, unscreened. All electrons are taken to have one mean free path λ, which isn't calculated. Correlations that make electrons heavier are left out."], "structure": {"cell": {"a": 6.565, "b": 11.492, "c": 6.573, "beta": 109.62}, "sites": [["Sc", "4g", 0, 0.1636, 0], ["Hf", "4h", 0, 0.3389, 0.5], ["Se", "4i", 0.2525, 0, 0.2486], ["Se", "8j", 0.2484, 0.1678, 0.7456]], "relaxed_in": "r²SCAN", "starting_structure": "a calculated one from the Alexandria database"}, "values": {"plasma_frequency_eV": 3.34, "rms_fermi_velocity_1e5_m_per_s": 5.29, "resistivity_times_mean_free_path_1e-16_ohm_m2": 23.9, "lowest_plasma_frequency_eV": 2.49, "highest_plasma_frequency_eV": 4.01, "resistivity_times_mean_free_path_along_best_axis_1e-16_ohm_m2": 16.1, "resistivity_times_mean_free_path_along_worst_axis_1e-16_ohm_m2": 39.9}, "ground_state": {"method": "r²SCAN", "program": "dft", "energy_above_hull_meV_per_atom": 46, "magnetic_order": "none"}, "notes_on_the_results": {"notes": ["The plasma frequency is 4.01 eV at 2° from [101], 3.35 at 2° from [10−1] and 2.49 along b, with a root mean square of 3.34. On their own k-mesh, these sums have 0.36 states per eV and atom at the Fermi level.", "The resistivity times λ is 16.1 × 10⁻¹⁶ Ω m² along [101], 25.8 along [10−1] and 39.9 along b, with a harmonic mean of 23.9."]}, "run_times": {"this_property": ["r²SCAN single point with band energies, 3 runs (10 atoms, 192 k-points): from 11 s (bands at 94 k-points) to 21 s (bands at 320 k-points) on 16 vCPUs (AMD EPYC), summing to 48 s.", "BoltzTraP2, band interpolation and Boltzmann transport, 2 runs (10 atoms, 4 bands): 3 s (94 irreducible k-points) and 4 s (282 irreducible k-points) on 4 vCPUs (AMD EPYC).", "Together these used 13 vCPU-minutes."]}}